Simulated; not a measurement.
{"title": "H₂O breaking the Si–Ge dimer bond of (*Ge)₂(*GeH)Si(OH), with a second H₂O as the proton's relay, on Si₀.₅Ge₀.₅(100)-(2×1), with one H on each dimer atom, at site 4", "sort": "cleavage of a dimer bond", "process": "chemical etching, by neutral molecules or atoms in a vacuum, with no ions, light or solvent", "equation": "(*Ge)₂(*GeH)Si(OH) + H₂O(g) + H₂O(g) → (*Ge)₂Si(OH)₂ + *GeH₂ + H₂O(g)", "notation": "A star marks an atom that is bound to the rest of the solid, a dot a dangling bond, and (g) one molecule or atom in the gas.", "surface": "Si₀.₅Ge₀.₅(100)-(2×1), with one H on each dimer atom. On the reacting Si atom, OH took the place of H.", "molecules": ["H₂O, water"], "series": [{"series": "A molecule breaks one of a surface atom's bonds (the etchant: H₂O; the surface: Si₀.₅Ge₀.₅(100)-(2×1), with one H on each dimer atom; the site: 4; the bond: to *GeH (a dimer bond); the atom's end groups: (OH); the atom's bonds to the solid: 3)", "what_changes": "the proton's relay", "here": "H₂O"}, {"series": "A molecule breaks one of a surface atom's bonds (the etchant: H₂O; the proton's relay: H₂O; the surface: Si₀.₅Ge₀.₅(100)-(2×1), with one H on each dimer atom; the site: 4; the atom's end groups: (OH); the atom's bonds to the solid: 3; the kind of bond: one to the solid)", "what_changes": "the bond", "here": "to *GeH (a dimer bond)"}, {"series": "A molecule breaks one of a surface atom's bonds (the etchant: H₂O; the proton's relay: H₂O; the atom's end groups: (OH); the atom's bonds to the solid: 3; the kind of bond: one to the solid)", "what_changes": "the surface and its site, and where an atom has unlike bonds the one that breaks", "here": "Si₀.₅Ge₀.₅(100)-(2×1), with one H on each dimer atom; site 4; (*Ge)₂(*GeH)Si(OH); bond to *GeH (a dimer bond)"}, {"series": "A molecule breaks one of a surface atom's bonds (the etchant: H₂O; the proton's relay: H₂O; the surface: Si₀.₅Ge₀.₅(100)-(2×1), with one H on each dimer atom; the site: 4; the atom's end groups at first: (OH); the kind of bond: one to the solid; the earlier steps' gas: H₂O)", "what_changes": "the number of earlier steps on that atom, and where an atom has unlike bonds the one that breaks", "here": "0, (*Ge)₂(*GeH)Si(OH), bond to *GeH (a dimer bond)"}], "method": {"slab": "The slab was cut from the bulk crystal, with 7 atomic layers and an H-capped back. The lowest 2 layers and their H are held. For this record DFT relaxed all but the 32 held atoms of the slab's 81 (Ge₂₈Si₂₈H₂₄O), in a periodic cell of 11.07 by 11.07 Å at 90° (1.22 nm²) that is 27.5 Å high. The cell's sides and the held atoms' places were set beforehand, with our DFT code, another plane-wave PAW code.", "dft": "Plane-wave PAW DFT in VASP 6.6.1, with a cutoff of 500 eV, a 2×2 mesh of k-points shifted from Γ by 0.5 and 0.5 of a step, Gaussian smearing of 0.01 eV and a dipole correction. Each gas is one molecule in a box, at the same cutoff. The PAW datasets are VASP's Ge_GW, Ge_d, H_GW, O_GW_new and Si, whose projectors are applied in real space on slabs. Of an element's two, the one with the d shell as valence is for its atoms in the bonds that the search named, those that leave, those bound to N, O or F before the step, and a gas's. Structures were converged on r²SCAN+rVV10's own forces, to 0.03 eV/Å unless a doubt says otherwise, by our optimiser, in which a learned potential only chooses the next point. Each energy is then a single point from a fresh start, with its total moment held at a whole number. Where a closed shell on a slab had orbitals that polarise easily, or a narrow gap, a start with opposed moments was tried too, and a triplet if that won, if the gap was narrow or, in r²SCAN+rVV10, if one atom had filled and empty levels close together. A molecule with a small gap was tried at other total moments. Other methods began from r²SCAN+rVV10's moments, and on a slab kept an open shell's total. The lowest state is given, and that search can miss a lower one. The values in HSE06-D3(BJ), rev-vdW-DF2 and RPBE are such single points on r²SCAN+rVV10's structures, and not those methods' own minima or saddles. RPBE has no dispersion term, so can put a state that dispersion binds, as it does a large adsorbed molecule, far too high. Short launches in RPBE start each run, seed its spins, and print the charges of r²SCAN+rVV10's orbitals, which they then hold still. Their energies and forces, of which VASP can warn, aren't used. HSE06's exact exchange is on VASP's coarser grid (PRECFOCK = Fast), which by an estimate puts about 1% of such cases off by 0.02 to 0.05 eV, or over 10% of a small value.", "search": "Paths were searched with the potential PET-MAD (PET-MAD-S 1.6, learned from r²SCAN without spin), with D3(BJ) added. From 1 choice of reacting atoms it relaxed 179 poses with the bonds half made, tried to climb from 26 of them to saddles, and drove the bonds from 16 other starts, and found 5 paths, repeats included. 4 of the lowest paths were then tried in DFT. The record gives one that runs downhill from the gas if there is one, and otherwise the lowest, preferring those without side reactions. Each saddle has a negative curvature in DFT, and was followed down on both sides. A lower path, or another reaction altogether, may exist. Any barrier between the gas and the path's start wasn't searched for in DFT. Beside those counts, a second search from 40 new starts, with another learned potential, offered DFT two further paths. The path that is given came from it. The lowest product was also sought by a second search, from new starts. Adsorbed forms were then sought again, by 236 relaxations on PET-MAD, this time also keeping those in which a proton passes to a base. DFT relaxed none of the new forms.", "clusters": "A value “on a cluster” is the slab's in HSE06-D3(BJ), plus the named method's less HSE06-D3(BJ)'s on H18Ge5O3Si4, which is cut from each structure around the reacting atoms, with H on its 12 cut bonds. A gas is its own cluster. Those runs are PySCF's, all-electron and scalar-relativistic (X2C), with density fitting and no counterpoise correction. The functionals are in x2c-TZVPPall with added diffuse functions, and the VV10 and rVV10 terms are evaluated on densities that were converged without them. Whatever the cluster leaves out, such as most of a molecule's binding by dispersion, stays the hybrid's. As a test of the cut, the change from r²SCAN+rVV10 to HSE06-D3(BJ) in the barrier differs by 0.02 eV between cluster and slab, or 2% of that value. In six steps of deposition, ωB97M-V's values on a cluster lay a mean 0.07 eV (6%) from its values on the whole slab in our DFT code, mostly binding more, and 0.19 eV (25%) for one adsorption.", "zero_point_terms": "They are harmonic, from the vibrations of 15 atoms at and around the reacting bonds, with all the others held. DFT's are from central differences of 0.03 Å, which soften the turning of an X–H, so that a free H₂'s or HF's reads up to about 200i cm⁻¹. "}, "known_errors": ["Where 17 saddles from the same search were set against experiments, mostly for small molecules on silicon and metals, r²SCAN+rVV10's energy from the gas was off by 0.38 eV on average (70% of their mean size), and too low in 16. Against seven measured activation energies of eliminations from silanes, halodisilanes and germanes in the gas, r²SCAN+rVV10 with zero-point terms was off by 0.18 eV on average (8%), and missed our mark on the changes between like reactions (0.28 eV off, or about 100% of their mean size). On those molecules ωB97M-V (7%) and CCSD(T) (5%) met our marks. The highest step of one atom's removal didn't predict the measured activation energies of eight whole etches of Si and SiO₂, and missed our mark. Three of those, all by halogens or their atoms, had a stage for which no path to a stable product was found, and the other five were off by 0.8 eV on average (about 80%). These checks, and any counts of repeated searches, are from calculations in our DFT code, another code. The quickest 26 of 28 steps that were searched afresh in both codes had the same sort of outcome, though in one a search found only a part of the path. Their r²SCAN+rVV10 barriers and other energies differed by a mean 0.018 eV (under 2%), and by at most 0.05 eV but for two reaction energies (0.13 and 0.28 eV), whose searches probably found different products. The other 2 weren't compared.", "In a random 44 steps with a whole barrier, a harder search from another seed moved that by a mean 0.04 eV (3%), and lowered no highest saddle by over 0.05 eV, but in two it found only a barrier 0.3 or 0.5 eV (5 or 48%) higher. Of eight with a partial or stray path, it lowered one by 1.05 eV (75% of those barriers' mean). Of 11 with no barrier, it gave a saddle in one. ", "Energies are electronic ones, extrapolated to no smearing, with no zero-point, thermal or entropy terms and no spin–orbit coupling. They hold for this slab and coverage, and the slab's size wasn't varied for this case.", "A lower adsorbed form may still lie nearby. "], "doubts": ["The alloy is one random arrangement, with each layer half Ge and every dimer Si–Ge, whereas Ge gathers at a real face."], "reacting_bonds": {"mechanism_searched": "The reacting Si atom gains OH, and the Ge atom from which it parts gains H. The proton goes by way of a second H₂O, which takes it and gives up one of its own.", "site_and_mechanism": "by a relay", "bonds_to_form": ["Si53–O82", "O85–H83", "Ge50–H86"], "bonds_to_break": ["O82–H83", "O85–H86", "Si53–Ge50"]}, "outcome": "One saddle was found on the path.", "values": [{"quantity": "barrier", "definition": "The energy of the saddle less that of the adsorbed complex. The path itself starts 0.30 eV above the latter, and no barrier between those two was calculated.", "eV": {"r²SCAN+rVV10": 0.97, "HSE06-D3(BJ)": 1.05, "rev-vdW-DF2": 0.94, "RPBE": 1.42, "ωB97M-V on a cluster": 1.03}, "agreement": "The slab's 3 methods with dispersion span 0.11 eV, or 11% of r²SCAN+rVV10's value.", "zero_point_term_to_add_eV": {"r²SCAN+rVV10": -0.06}}, {"quantity": "saddle's energy from the gas", "definition": "The energy of the saddle less that of the reactants apart. It's negative where the saddle lies below the gas's level.", "eV": {"r²SCAN+rVV10": 0.03, "HSE06-D3(BJ)": 0.19, "rev-vdW-DF2": 0.09, "RPBE": 1.05, "ωB97M-V on a cluster": 0.19}, "agreement": "The slab's 3 methods with dispersion agree on the sign, and span 0.16 eV.", "zero_point_term_to_add_eV": {"r²SCAN+rVV10": 0.13}}, {"quantity": "reverse barrier", "definition": "The energy of the saddle less that of the path's end.", "eV": {"r²SCAN+rVV10": 1.26, "HSE06-D3(BJ)": 1.27, "rev-vdW-DF2": 1.12, "RPBE": 1.34, "ωB97M-V on a cluster": 1.43}, "agreement": "The slab's 3 methods with dispersion span 0.15 eV, or 12% of r²SCAN+rVV10's value.", "zero_point_term_to_add_eV": {"r²SCAN+rVV10": 0.07}}, {"quantity": "adsorption energy", "definition": "The energy of the adsorbed complex less that of the reactants apart. It's negative where the gas binds, before it reacts. Only places near the reacting sites were searched.", "eV": {"r²SCAN+rVV10": -0.94, "HSE06-D3(BJ)": -0.87, "rev-vdW-DF2": -0.85, "RPBE": -0.37, "ωB97M-V on a cluster": -0.84}, "agreement": "The slab's 3 methods with dispersion agree on the sign, and span 0.09 eV, or 10% of r²SCAN+rVV10's value. RPBE, without dispersion, has the same sign as r²SCAN+rVV10.", "zero_point_term_to_add_eV": {"r²SCAN+rVV10": 0.2}}, {"quantity": "reaction energy", "definition": "The energy of the products apart less that of the reactants apart. It's negative where the step releases energy. The surface after was relaxed from this path's end, and may not be in its lowest form.", "eV": {"r²SCAN+rVV10": -1.0, "HSE06-D3(BJ)": -0.87, "rev-vdW-DF2": -0.84, "RPBE": -0.31, "ωB97M-V on a cluster": -1.04}, "agreement": "The slab's 3 methods with dispersion agree on the sign, and span 0.16 eV, or 16% of r²SCAN+rVV10's value. RPBE, without dispersion, has the same sign as r²SCAN+rVV10.", "zero_point_term_to_add_eV": {"r²SCAN+rVV10": 0.0}}, {"quantity": "reaction energy to the lowest product found", "definition": "The same equation's energy, to the lowest product of a separate search over sites and conformers, which a learned potential proposed and DFT relaxed. No path to that product was calculated. This case's series take this value. Its route or site: by a relay. In it Ge50 is bonded to H74, H86, Si47 and Si42; Si53 is bonded to O82, O80, Ge45 and Ge46; O82 is bonded to H84 and Si53; H86 is bonded to Ge50.", "eV": {"r²SCAN+rVV10": -1.06, "HSE06-D3(BJ)": -0.92, "rev-vdW-DF2": -0.9, "RPBE": -0.36}, "agreement": "The slab's 3 methods with dispersion agree on the sign, and span 0.16 eV, or 15% of r²SCAN+rVV10's value. RPBE, without dispersion, has the same sign as r²SCAN+rVV10."}, {"quantity": "reaction energy before anything leaves", "definition": "The energy of the path's end less that of the reactants apart.", "eV": {"r²SCAN+rVV10": -1.23, "HSE06-D3(BJ)": -1.08, "rev-vdW-DF2": -1.03, "RPBE": -0.29, "ωB97M-V on a cluster": -1.24}, "agreement": "The slab's 3 methods with dispersion agree on the sign, and span 0.20 eV, or 16% of r²SCAN+rVV10's value. RPBE, without dispersion, has the same sign as r²SCAN+rVV10.", "zero_point_term_to_add_eV": {"r²SCAN+rVV10": 0.06}}, {"quantity": "desorption energy of what leaves", "definition": "The energy of the products apart less that of the path's end. It includes the surface's relaxation afterwards, and no barrier to it was searched for.", "eV": {"r²SCAN+rVV10": 0.23, "HSE06-D3(BJ)": 0.21, "rev-vdW-DF2": 0.19, "RPBE": -0.02, "ωB97M-V on a cluster": 0.2}, "agreement": "The slab's 3 methods with dispersion agree on the sign, and span 0.04 eV, or 17% of r²SCAN+rVV10's value.", "zero_point_term_to_add_eV": {"r²SCAN+rVV10": -0.05}}], "rate_constants": {"about": "log₁₀ of rates in s⁻¹ over one saddle at one site, by harmonic transition-state theory. Each takes its method's energies, and r²SCAN+rVV10's quantum vibrations of the atoms that the zero-point terms cover, with those under 50 cm⁻¹ raised to that. The spread is that of the methods with dispersion. It isn't the whole error, since tunnelling, other paths, anharmonic motion and the other atoms' entropy are left out. None is given where a barrier is too low for the theory, or from a molecule that the method binds by under 3kT. They haven't been checked against measurements, and aren't rates of growth or etching.", "tables": [{"of": "From the adsorbed complex over the saddle. The molecule can desorb instead, so this doesn't rank gases by how readily they react.", "rates": [{"celsius": 25, "log10_per_second": {"r²SCAN+rVV10": -3.8, "HSE06-D3(BJ)": -5.3, "rev-vdW-DF2": -3.4, "RPBE": -11.4, "ωB97M-V on a cluster": -4.8}, "spread_in_decades": 1.9}, {"celsius": 250, "log10_per_second": {"r²SCAN+rVV10": 2.5, "HSE06-D3(BJ)": 1.7, "rev-vdW-DF2": 2.8, "RPBE": -1.8, "ωB97M-V on a cluster": 2.0}, "spread_in_decades": 1.1}, {"celsius": 600, "log10_per_second": {"r²SCAN+rVV10": 5.9, "HSE06-D3(BJ)": 5.4, "rev-vdW-DF2": 6.0, "RPBE": null, "ωB97M-V on a cluster": 5.6}, "spread_in_decades": 0.6}]}, {"of": "Backwards from the path's end over the saddle. The molecule can desorb instead, so this doesn't rank gases by how readily they react.", "rates": [{"celsius": 25, "log10_per_second": {"r²SCAN+rVV10": -11.8, "HSE06-D3(BJ)": -11.9, "rev-vdW-DF2": -9.4, "RPBE": null, "ωB97M-V on a cluster": -14.6}, "spread_in_decades": 5.2}, {"celsius": 250, "log10_per_second": {"r²SCAN+rVV10": -2.5, "HSE06-D3(BJ)": -2.5, "rev-vdW-DF2": null, "RPBE": null, "ωB97M-V on a cluster": -4.1}}]}]}, "states": {"about": "All of these are r²SCAN+rVV10's, unless a key names another method. An atom's number is its place in the cell, and a bonded neighbour is any atom within about 1.3 times the sum of the covalent radii, which at a saddle can be a mere contact. Energies count from the surface before the step, with any arriving gas far away. An imaginary wavenumber is from DFT's curvature along a direction that the optimiser's model gave, so its size is roughly a lower limit. Stiff vibrations are the harmonic ones above 1300 cm⁻¹, of the atoms around the reacting bonds alone. A slab's gap and edges are those of the whole thin slab at its k-points, surface states and underside included, so they aren't the material's own. Those points omit Γ, so they can overstate even the slab's gap, and serve only to compare states. Where a molecule has no bound empty level, its LUMO is a state of its box. The dipole is the whole cell's, and is positive where its positive end is on top. Bader's charges are left out where their basins were doubtful, and on a slab with covalent bonds between like atoms, where their signs can mislead. Hirshfeld's are on another scale, and are usually several times smaller. ", "in_order": [{"state": "the surface before the step", "is": "a minimum", "lengths_Å": {"Si53–Ge50": 2.46}, "stiff_vibrations_per_cm": [2051, 3811], "bonded_neighbours_Å": {"Ge50": "H74 1.54, Si47 2.40, Si42 2.41, Si53 2.46", "Si53": "O80 1.66, Ge45 2.39, Ge46 2.39, Ge50 2.46"}, "hirshfeld_charges_e": {"Ge50": 0.04, "Si53": 0.18}, "gap_eV": {"r²SCAN+rVV10": 1.64, "HSE06-D3(BJ)": 2.03}, "band_edges_from_the_vacuum_eV": {"r²SCAN+rVV10": {"highest_filled": -4.91, "lowest_empty": -3.27}, "HSE06-D3(BJ)": {"highest_filled": -5.14, "lowest_empty": -3.1}}, "dipole_e_Å": 0.1}, {"state": "the first arriving gas", "is": "a molecule of H₂O", "lengths_Å": {"O82–H83": 0.96}, "stiff_vibrations_per_cm": [1629, 3778, 3882], "bonded_neighbours_Å": {"O82": "H83 0.96, H84 0.96", "H83": "O82 0.96"}, "hirshfeld_charges_e": {"O82": -0.31, "H83": 0.15}, "homo_lumo_gap_eV": {"r²SCAN+rVV10": 7.19, "HSE06-D3(BJ)": 7.95}}, {"state": "the second arriving gas", "is": "a molecule of H₂O", "lengths_Å": {"O85–H86": 0.96}, "stiff_vibrations_per_cm": [1629, 3778, 3882], "bonded_neighbours_Å": {"O85": "H86 0.96, H87 0.96", "H86": "O85 0.96"}, "hirshfeld_charges_e": {"O85": -0.31, "H86": 0.15}, "homo_lumo_gap_eV": {"r²SCAN+rVV10": 7.19, "HSE06-D3(BJ)": 7.95}}, {"state": "the adsorbed complex", "is": "a minimum off the path, the lowest that was found with the gas whole, which may lie at another site", "energy_eV": -0.94, "lengths_Å": {"O85–H83": 1.84, "O82–H83": 0.98, "O85–H86": 0.97, "O82–H81": 1.72, "H86–O80": 2.07}, "stiff_vibrations_per_cm": [1625, 1644, 2061, 3242, 3487, 3631, 3801, 3836], "bonded_neighbours_Å": {"O80": "H81 0.99, Si53 1.65", "H81": "O80 0.99", "O82": "H84 0.96, H83 0.98", "H83": "O82 0.98", "O85": "H87 0.96, H86 0.97", "H86": "O85 0.97"}, "hirshfeld_charges_e": {"O80": -0.29, "H81": 0.11, "O82": -0.25, "H83": 0.12, "O85": -0.26, "H86": 0.13}, "gap_eV": {"r²SCAN+rVV10": 1.64, "HSE06-D3(BJ)": 2.03}, "dipole_e_Å": 0.17}, {"state": "the path's start", "is": "a minimum", "energy_eV": -0.64, "lengths_Å": {"Si53–O82": 3.45, "O85–H83": 1.98, "Ge50–H86": 3.69, "O82–H83": 0.97, "O85–H86": 0.96, "Si53–Ge50": 2.44}}, {"state": "the saddle", "is": "a saddle", "energy_eV": 0.03, "lengths_Å": {"Si53–O82": 1.78, "O85–H83": 1.37, "Ge50–H86": 2.4, "O82–H83": 1.08, "O85–H86": 0.99, "Si53–Ge50": 3.57}, "angles_deg": {"H83–O82–Si53": 129, "Ge50–Si53–O82": 70, "O82–H83–O85": 174, "H86–O85–H83": 96, "O85–H86–Ge50": 141, "Si53–Ge50–H86": 80}, "stiff_vibrations_per_cm": [1564, 1642, 1830, 1881, 3360, 3645, 3655, 3665], "bonded_neighbours_Å": {"Ge50": "H74 1.58, Si47 2.38, Si42 2.41", "Si53": "O80 1.66, O82 1.78, Ge46 2.38, Ge45 2.38", "O82": "H84 0.97, H83 1.08, Si53 1.78", "H83": "O82 1.08", "O85": "H87 0.97, H86 0.99", "H86": "O85 0.99"}, "hirshfeld_charges_e": {"Ge50": -0.1, "Si53": 0.28, "O82": -0.16, "H83": 0.12, "O85": -0.18, "H86": 0.13}, "gap_eV": {"r²SCAN+rVV10": 1.67, "HSE06-D3(BJ)": 2.05}, "dipole_e_Å": 0.35}, {"state": "the path's end", "is": "a minimum", "energy_eV": -1.23, "lengths_Å": {"Si53–O82": 1.65, "O85–H83": 0.97, "Ge50–H86": 1.52, "O82–H83": 2.01, "O85–H86": 2.87, "Si53–Ge50": 4.3}, "stiff_vibrations_per_cm": [1626, 2041, 2155, 3704, 3743, 3770, 3848], "bonded_neighbours_Å": {"Ge50": "H86 1.52, H74 1.55, Si47 2.39, Si42 2.40", "Si53": "O80 1.64, O82 1.65, Ge46 2.38, Ge45 2.39", "O82": "H84 0.97, Si53 1.65", "H83": "O85 0.97", "O85": "H87 0.96, H83 0.97", "H86": "Ge50 1.52"}, "hirshfeld_charges_e": {"Ge50": 0.1, "Si53": 0.31, "O82": -0.25, "H83": 0.1, "O85": -0.31, "H86": -0.05}, "gap_eV": {"r²SCAN+rVV10": 1.67, "HSE06-D3(BJ)": 2.07}, "dipole_e_Å": -0.26}, {"state": "the surface after the step", "is": "a minimum", "lengths_Å": {"Si53–O82": 1.64, "Ge50–H86": 1.52, "Si53–Ge50": 4.28}, "stiff_vibrations_per_cm": [2034, 2136, 3749, 3805], "bonded_neighbours_Å": {"Ge50": "H86 1.52, H74 1.55, Si47 2.39, Si42 2.40", "Si53": "O82 1.64, O80 1.64, Ge45 2.38, Ge46 2.39", "O82": "H84 0.96, Si53 1.64", "H86": "Ge50 1.52"}, "hirshfeld_charges_e": {"Ge50": 0.1, "Si53": 0.3, "O82": -0.28, "H86": -0.06}, "gap_eV": {"r²SCAN+rVV10": 1.67, "HSE06-D3(BJ)": 2.07}, "band_edges_from_the_vacuum_eV": {"r²SCAN+rVV10": {"highest_filled": -4.93, "lowest_empty": -3.25}, "HSE06-D3(BJ)": {"highest_filled": -5.15, "lowest_empty": -3.08}}, "dipole_e_Å": 0.07}, {"state": "the leaving gas", "is": "a molecule of H₂O", "lengths_Å": {"O85–H83": 0.96}, "stiff_vibrations_per_cm": [1636, 3783, 3886], "bonded_neighbours_Å": {"H83": "O85 0.96", "O85": "H87 0.96, H83 0.96"}, "hirshfeld_charges_e": {"H83": 0.15, "O85": -0.31}, "homo_lumo_gap_eV": {"r²SCAN+rVV10": 7.2, "HSE06-D3(BJ)": 7.95}}]}, "structures": {"about": "Positions in Å of the reacting groups and the atoms that hold them, with the vacuum along +z. The minima and saddles are r²SCAN+rVV10's. The slab is periodic in its plane, so two bonded atoms may be printed a cell apart.", "the path's start": "Si42 6.97 6.84 13.90; Ge45 9.63 4.24 13.90; Ge46 12.36 6.97 13.94; Si47 9.78 9.62 13.90; Ge50 8.80 7.82 15.13; Si53 10.51 6.08 15.17; H74 8.44 8.28 16.55; O80 10.82 5.76 16.78; O82 7.99 5.64 17.50; H83 7.51 6.44 17.77; H84 8.93 5.82 17.66; O85 6.09 7.81 17.96; H86 6.23 8.70 17.62; H87 5.32 7.48 17.48", "the saddle": "Si42 7.02 6.94 13.88; Ge45 9.63 4.21 13.86; Ge46 12.36 7.03 13.95; Si47 9.71 9.61 13.96; Ge50 8.63 7.99 15.34; Si53 11.13 5.44 15.24; H74 7.62 8.91 16.12; O80 12.27 4.41 15.86; O82 10.57 5.69 16.91; H83 9.55 5.78 17.28; H84 11.10 5.11 17.48; O85 8.33 5.99 17.86; H86 8.13 6.83 17.38; H87 7.67 5.36 17.51", "the path's end": "Si42 6.95 6.88 13.88; Ge45 9.67 4.19 13.87; Ge46 12.38 6.97 13.95; Si47 9.74 9.66 13.95; Ge50 8.07 8.52 15.22; Si53 11.10 5.47 15.29; H74 6.98 9.61 15.37; O80 12.09 4.56 16.23; O82 10.09 6.21 16.37; H83 8.47 5.74 17.48; H84 10.50 6.54 17.18; O85 8.05 5.83 18.34; H86 8.44 8.11 16.64; H87 7.15 5.55 18.21"}, "run_times": ["relaxations with the learned potential PET-MAD and D3(BJ) (81 atoms): 58 s on 8 vCPUs (AMD EPYC).", "search for the step's paths with the learned potential PET-MAD and D3(BJ) (87 atoms): 5,946 s on 16 vCPUs (AMD EPYC).", "starts for a second search with the learned potential PET-MAD and D3(BJ) (87 atoms): 358 s on 8 vCPUs (AMD EPYC).", "searches for saddles and their ends with a learned potential, and not DFT (87 atoms): 238 s on one shared H100.", "single points on a second search's paths with the learned potential PET-MAD and D3(BJ) (87 atoms): 97 s on 4 vCPUs (AMD EPYC).", "search for the lowest product with the learned potential PET-MAD and D3(BJ), 2 runs (84 to 87 atoms): 286 to 313 s each on 16 vCPUs (AMD EPYC).", "first guesses at the step's saddles with the learned potential PET-MAD and D3(BJ) (84 atoms): 211 s on 16 vCPUs (AMD EPYC).", "relaxations with a learned potential, and not DFT (84 atoms): 29 s on one shared H100.", "checks of the proposed structures with the learned potential PET-MAD and D3(BJ) (84 atoms): 13 s on 8 vCPUs (AMD EPYC).", "search for adsorbed complexes with the learned potential PET-MAD and D3(BJ), 2 runs (87 atoms): 582 to 659 s each on 16 vCPUs (AMD EPYC, Intel Xeon).", "single points of a molecule or a capped cluster in HSE06-D3(BJ), ωB97M-V, r²SCAN+rVV10, in a triple-zeta basis, in PySCF, 5 runs (24 to 30 atoms): 368 to 707 s each on 16 vCPUs (AMD EPYC).", "single points of a molecule or a capped cluster in HSE06-D3(BJ), ωB97M-V, r²SCAN+rVV10, in a triple-zeta basis, in PySCF, 2 runs (3 atoms): 10 to 12 s each on 8 vCPUs (AMD EPYC, Intel Xeon)."]}